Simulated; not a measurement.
{"formula": "Nd2NiO4", "space_group": "I4/mmm", "property": "effective masses", "method": {"name": "r²SCAN+U without spin–orbit coupling or phonons, as the bare bands' conductivity masses, averaged over each edge's carriers at 300 K", "program": "Our DFT code and BoltzTraP2 26.3.1", "known_error": "We have no test on magnets, whose masses depend strongly on the functional and the U."}, "notes": ["A carrier's mass is the harmonic mean over directions.", "The distance to the next band is the least at one k-point, among the states within 0.1 eV of the edge.", "Real 4f levels, which are left out, can lie within the gap, and then take the place of a band edge.", "The moments are held in their order, which a real crystal may have lost at 300 K. Another order, even of nearly the same energy, can halve or double a heavy mass.", "Values are capped at 50 mₑ. A heavier mass is only rough, and the interpolation's noise can make it far too light.", "These masses can depend strongly on the U, and with the same U two codes differed by a quarter in one of our tests. Real carriers in such a crystal may hop as small polarons, which are left out.", "The remaining notes are on the crystal's structure and ground state.", "Nd is calculated as trivalent, with its 4f electrons held in the core, so their moment and levels are left out. Its PAW file is pslibrary's, regenerated with an added f projector that was set by agreement with VASP.", "In our tests on oxides of divalent Mn or Ni, the gap in r²SCAN with a U was mostly too narrow, by up to 1.8 eV.", "r²SCAN+U can choose the wrong magnetic order, or give one to a crystal that really has none."], "caution": "The crystal's structure or ground state is in some doubt; see the notes after the results.", "values": {"electron_mass_mₑ": 0.48, "electron_masses_by_direction_mₑ": {"in the ab plane": 0.44, "along c": 0.57}, "electron_density_of_states_mass_mₑ": 0.48, "effective_density_of_conduction_states_at_300_K_per_cm3": 8.3e+18, "distance_to_the_next_conduction_band_of_its_spin_eV": 1.32, "hole_mass_mₑ": 0.98, "hole_masses_by_direction_mₑ": {"in the ab plane": 0.65, "along c": "over 50"}, "hole_density_of_states_mass_mₑ": 3.2, "effective_density_of_valence_states_at_300_K_per_cm3": 1.5e+20, "distance_to_the_next_valence_band_of_its_spin_eV": 0.68}, "structure": {"cell": {"a": 3.832, "c": 12.301}, "sites": [["Nd", "4e", 0, 0, 0.3646], ["Ni", "2a", 0, 0, 0], ["O", "4c", 0, 0.5, 0], ["O", "4e", 0, 0, 0.1776]], "relaxed_in": "r²SCAN+U (U = 2.4 eV on Ni)", "starting_structure": "a calculated one from the Materials Project"}, "ground_state": {"method": "r²SCAN+U", "program": "our DFT code", "energy_above_hull_meV_per_atom": 46, "magnetic_order_without_4f_moments": "antiferromagnetic"}, "notes_on_the_results": {"notes": ["Holes: 0.65 mₑ in the ab plane and 150 along c, with a harmonic mean of 0.98. Their density-of-states mass, with all bands and valleys, is 3.24 mₑ. At the edge's own wavevector, the next band of its spin lies 1.11 eV lower. Among the states within 0.1 eV of the edge, that vertical distance falls to about 0.68 eV.", "The magnetic cell is twice as large as the crystal's primitive cell. That folds the bands, so the next band can be the same one, brought from another wavevector.", "The remaining notes are on the crystal's structure and ground state.", "Another structure of this formula, a measured one (COD 1006025) in space group Cmce, lies 17 meV per atom below the crystal."]}, "run_times": {"this_property": ["Our DFT code, r²SCAN+U single point with band energies, 6 runs (14 atoms, 200 k-points, spin-polarised): from 9 s (bands at 29 k-points) to 27 s (bands at 242 k-points) on 16 vCPUs (AMD EPYC), summing to 1.9 min.", "BoltzTraP2, band interpolation and Boltzmann transport (14 atoms, 4 bands, 540 irreducible k-points): 19 s on 4 vCPUs (AMD EPYC).", "Together these used 32 vCPU-minutes."]}}